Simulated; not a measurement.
{"formula": "MoAl", "space_group": "Fd-3m", "property": "Bader charges", "method": {"name": "r²SCAN, with Bader's analysis of the density", "program": "our DFT code", "known_error": "In our tests on over 100 crystals, our DFT code's and VASP's mean charges of an element differed by 0.01 e in the median, and by about 0.3 e at most, in perchlorates, where our DFT code's match a calculation with all the electrons."}, "notes": ["A Bader charge is not an oxidation state: in a salt it's usually smaller, and in an alloy it also counts how the atoms share the space.", "Our own script averages the atoms' charges, and gives any maximum of the density on a bond between two like atoms of a non-metal or metalloid to those atoms.", "Electrons between the atoms, as in an electride, count as an atom's unless the density has a maximum there."], "caution": "The crystal's structure or ground state is in some doubt; see the notes after the results.", "structure": {"origin_choice": 2, "cell": {"a": 6.199}, "sites": [["Mo", "8a", 0.125, 0.125, 0.125], ["Al", "8b", 0.375, 0.375, 0.375]], "relaxed_in": "r²SCAN", "starting_structure": "a calculated one from the Alexandria database"}, "values": {"mean_charges_e": {"Mo": -1.01, "Al": 1.01}, "mean_basin_volumes_Å3": {"Mo": 20.1, "Al": 9.7}}, "ground_state": {"method": "r²SCAN", "program": "our DFT code", "energy_above_hull_meV_per_atom": 82, "magnetic_order": "none"}, "notes_on_the_results": {"notes": ["The remaining notes are on the crystal's structure and ground state.", "Another structure of this formula, one from Alexandria in space group P4/nmm, lies 15 meV per atom below the crystal."]}, "run_times": {"this_property": ["Our DFT code, r²SCAN single point with Bader charges (4 atoms, 15×15×15 k-mesh): 24 s on 4 vCPUs (Intel Xeon)."]}}